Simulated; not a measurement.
{"material": "amorphous Zr₀.₉Ti₀.₁O₂ on GaN", "family": "amorphous insulators on GaN and silicon carbide", "design": {"channel": "GaN", "host": "Zr", "guest": "Ti", "share": 0.1, "nitrogen": 0}, "what": "one cell of amorphous Zr₀.₉Ti₀.₁O₂", "formula": "Ti3Zr30O66", "method": "Quenched from the melt with the learned potential PET-MAD, which also gave the vibrations, and relaxed with its cell in r²SCAN (our DFT code). The gap with vibrations is from one snapshot, so its difference from the gap at rest is noisy. A gap is at Γ. It passes over one filled level for every 20 anions, and up to as many empty ones that are spread over fewer than ten atoms. The optical permittivity is from r²SCAN in VASP.", "check_against_measurements": {"summary": "Barriers for holes were compared with 18 photoemission values from three groups, mostly of simple oxides on GaN. A change of insulator within one group's values was 0.63 eV off, against 1.03 eV for predicting no change, but among the metal oxides alone it was hardly better than predicting no change. Barriers for electrons failed the same check (1.6 eV off, no better than no change), and oxynitrides, the interface's own dipole and the other properties are unchecked.", "properties": {"barrier for holes": {"bar": "missed, with an error in a change of 0.63 eV, where 0.5 was allowed and predicting no change gives 1.03", "least_change_taken_as_resolved": "0.65 eV"}}, "failed": {"barrier for electrons": "an error in a change of 1.63 eV, against a bar of 0.50 and 1.60 for predicting no change"}}, "known_limit": "Against 12 measured cases on GaN and SiC, ten of this method's conduction edges were within about 0.8 eV, as often high as low. MgO's was about 3 eV too low, and that of an oxide of Al and Ti 1.5 eV too high. So a change in the barrier for electrons between insulators was no better than predicting none.", "caveats": ["By our own rule, a cell is partly crystallised if its cations' strongest Bragg peak is over half a perfect crystal's. Glassy ones have 0.15 to 0.4 of it, and some lie between.", "The hybrid's gaps of these glasses can miss those of real films by about 2 eV either way. Silica's is 9.9 eV against a measured 8.9 (Afanas'ev and Stesmans, 2000), and MgO's barriers on GaN are 2.3 eV for holes and 0.1 for electrons, against a measured 1.2 and 2.8 (Supardan and colleagues, 2019)."], "quench_ps": 14.1, "partly_crystallised": false, "density_g_cm3": 5.307, "optical_permittivity_zz": 4.679, "gap_ev": {"r2scan": 4.019, "hse06": 5.262, "dielectric_dependent_pbe0": 5.67, "dielectric_dependent_pbe0_with_vibrations": 5.417}, "cations": {"Ti": {"anions_around": 5.333, "median_bond_angstrom": 1.934}, "Zr": {"anions_around": 6.667, "median_bond_angstrom": 2.138}}, "largest_force_left_ev_angstrom": 0.038, "structure_from_learned_potential": {"lattice_angstrom": [[10.732, 0.0, 0.0], [0.0, 10.732, 0.0], [0.0, 0.0, 10.732]], "sites_fractional": [["O", 0.5635, 0.1105, 0.3591], ["O", 0.0331, 0.605, 0.3355], ["O", 0.4068, 0.0861, 0.9721], ["Ti", 0.5321, 0.5157, 0.1557], ["Zr", 0.6423, 0.4628, 0.4805], ["O", 0.7487, 0.8758, 0.4227], ["Zr", 0.5879, 0.8154, 0.5327], ["Zr", 0.3372, 0.8233, 0.3089], ["O", 0.4027, 0.5925, 0.7738], ["O", 0.948, 0.3851, 0.7165], ["Zr", 0.2223, 0.0325, 0.0439], ["O", 0.7932, 0.5818, 0.4728], ["O", 0.5713, 0.9758, 0.6206], ["Zr", 0.0444, 0.3344, 0.885], ["O", 0.0401, 0.864, 0.3935], ["O", 0.9149, 0.8027, 0.5996], ["O", 0.5223, 0.8256, 0.3525], ["Zr", 0.0715, 0.4041, 0.5725], ["O", 0.2468, 0.6708, 0.9454], ["O", 0.72, 0.4579, 0.6615], ["Zr", 0.8496, 0.6261, 0.673], ["Zr", 0.0951, 0.7586, 0.553], ["O", 0.8403, 0.1279, 0.351], ["O", 0.1304, 0.1593, 0.8923], ["O", 0.4891, 0.865, 0.8743], ["O", 0.702, 0.5942, 0.8664], ["O", 0.1186, 0.1435, 0.1513], ["O", 0.697, 0.4709, 0.0984], ["Zr", 0.5372, 0.0584, 0.8336], ["O", 0.3848, 0.1239, 0.6919], ["Zr", 0.5242, 0.1376, 0.5464], ["O", 0.5405, 0.6241, 0.4986], ["Zr", 0.7882, 0.2645, 0.7018], ["O", 0.9581, 0.4139, 0.2018], ["Ti", 0.8878, 0.5066, 0.3382], ["Zr", 0.3488, 0.3313, 0.313], ["Zr", 0.3237, 0.3092, 0.6876], ["O", 0.2616, 0.6973, 0.4649], ["O", 0.0647, 0.1145, 0.407], ["Zr", 0.1437, 0.5211, 0.1929], ["O", 0.8288, 0.6576, 0.2234], ["O", 0.6912, 0.7405, 0.6772], ["Zr", 0.5085, 0.0943, 0.1373], ["Zr", 0.6565, 0.7824, 0.8607], ["Zr", 0.0028, 0.2283, 0.2604], ["Zr", 0.3095, 0.4893, 0.9424], ["O", 0.6911, 0.3368, 0.8627], ["O", 0.6398, 0.9523, 0.1409], ["O", 0.0224, 0.5865, 0.5938], ["O", 0.339, 0.4826, 0.1588], ["O", 0.352, 0.953, 0.1696], ["O", 0.6457, 0.1283, 0.9844], ["O", 0.102, 0.882, 0.0871], ["O", 0.7117, 0.9586, 0.8514], ["O", 0.3682, 0.2084, 0.1883], ["O", 0.8692, 0.9034, 0.1915], ["Zr", 0.9071, 0.9798, 0.4776], ["Zr", 0.2073, 0.0847, 0.5146], ["O", 0.2115, 0.9192, 0.8789], ["O", 0.5054, 0.4372, 0.3296], ["Zr", 0.012, 0.7788, 0.2245], ["O", 0.1662, 0.3642, 0.307], ["O", 0.8932, 0.1917, 0.8485], ["O", 0.3544, 0.2222, 0.4782], ["O", 0.4945, 0.5209, 0.9838], ["O", 0.3057, 0.9531, 0.4354], ["O", 0.4166, 0.7843, 0.6347], ["O", 0.7437, 0.3936, 0.3313], ["O", 0.8975, 0.4184, 0.9695], ["O", 0.4155, 0.3464, 0.8491], ["O", 0.1483, 0.4219, 0.0244], ["O", 0.929, 0.6677, 0.8452], ["O", 0.6164, 0.1832, 0.7157], ["O", 0.5642, 0.6701, 0.1848], ["O", 0.2107, 0.7082, 0.2228], ["O", 0.9555, 0.3669, 0.4385], ["O", 0.8711, 0.1629, 0.1052], ["Zr", 0.8323, 0.592, 0.0229], ["Zr", 0.5696, 0.4624, 0.8024], ["O", 0.1627, 0.7436, 0.7275], ["O", 0.192, 0.4176, 0.7904], ["O", 0.8825, 0.0996, 0.6272], ["O", 0.0179, 0.6484, 0.0711], ["Zr", 0.7538, 0.2955, 0.0331], ["O", 0.6718, 0.2629, 0.5099], ["Zr", 0.3758, 0.5974, 0.578], ["Zr", 0.0757, 0.7713, 0.9228], ["Zr", 0.803, 0.9931, 0.0281], ["Ti", 0.6998, 0.2191, 0.3364], ["O", 0.2573, 0.4464, 0.5504], ["O", 0.0972, 0.9676, 0.6185], ["O", 0.6294, 0.246, 0.1777], ["O", 0.4843, 0.4137, 0.6213], ["Zr", 0.6972, 0.8066, 0.2438], ["O", 0.7584, 0.7792, 0.0193], ["O", 0.9526, 0.9336, 0.8982], ["Zr", 0.3319, 0.7816, 0.8052], ["Zr", 0.0191, 0.0558, 0.7771], ["O", 0.146, 0.2299, 0.6367]]}, "structure_after_r2scan": {"lattice_angstrom": [[10.793, -0.133, 0.046], [-0.133, 10.633, 0.081], [0.046, 0.081, 10.734]], "sites_fractional": [["O", 0.5627, 0.1068, 0.366], ["O", 0.034, 0.6076, 0.3358], ["O", 0.4089, 0.0865, 0.9733], ["Ti", 0.5321, 0.5172, 0.1516], ["Zr", 0.6424, 0.4626, 0.4796], ["O", 0.7501, 0.8757, 0.421], ["Zr", 0.5893, 0.8199, 0.5315], ["Zr", 0.3384, 0.8219, 0.3091], ["O", 0.4018, 0.5913, 0.7705], ["O", 0.9492, 0.3792, 0.7222], ["Zr", 0.2236, 0.0355, 0.0419], ["O", 0.794, 0.5831, 0.4721], ["O", 0.5694, 0.9796, 0.6216], ["Zr", 0.0429, 0.3333, 0.8922], ["O", 0.0378, 0.8643, 0.3908], ["O", 0.9147, 0.8004, 0.5966], ["O", 0.5222, 0.8267, 0.3522], ["Zr", 0.0698, 0.4037, 0.5765], ["O", 0.2457, 0.6702, 0.9412], ["O", 0.7209, 0.4557, 0.6598], ["Zr", 0.8457, 0.6295, 0.6751], ["Zr", 0.0966, 0.757, 0.549], ["O", 0.8404, 0.1263, 0.3523], ["O", 0.128, 0.1592, 0.8971], ["O", 0.4865, 0.8618, 0.8743], ["O", 0.7083, 0.5932, 0.8592], ["O", 0.1226, 0.1446, 0.1542], ["O", 0.6951, 0.4721, 0.0965], ["Zr", 0.537, 0.0571, 0.8356], ["O", 0.3802, 0.1223, 0.6932], ["Zr", 0.5205, 0.1432, 0.5505], ["O", 0.5443, 0.6247, 0.4998], ["Zr", 0.7882, 0.2625, 0.7041], ["O", 0.959, 0.4149, 0.2042], ["Ti", 0.8871, 0.5076, 0.3395], ["Zr", 0.3482, 0.3325, 0.3101], ["Zr", 0.3195, 0.3065, 0.692], ["O", 0.2614, 0.6914, 0.4637], ["O", 0.0626, 0.1167, 0.4095], ["Zr", 0.1433, 0.5234, 0.1919], ["O", 0.8307, 0.6571, 0.2227], ["O", 0.6904, 0.7456, 0.6771], ["Zr", 0.5097, 0.0907, 0.1383], ["Zr", 0.6522, 0.7794, 0.862], ["Zr", 0.004, 0.2277, 0.2592], ["Zr", 0.3112, 0.4901, 0.9412], ["O", 0.693, 0.3386, 0.8649], ["O", 0.6444, 0.9541, 0.1425], ["O", 0.0198, 0.5855, 0.5966], ["O", 0.3414, 0.4835, 0.1552], ["O", 0.3538, 0.9545, 0.1709], ["O", 0.6462, 0.1287, 0.9841], ["O", 0.1061, 0.8841, 0.0851], ["O", 0.7091, 0.9578, 0.8508], ["O", 0.3752, 0.2096, 0.1889], ["O", 0.8722, 0.9031, 0.1837], ["Zr", 0.9091, 0.9787, 0.4806], ["Zr", 0.2058, 0.0845, 0.5128], ["O", 0.2155, 0.9212, 0.8755], ["O", 0.506, 0.4384, 0.3278], ["Zr", 0.0123, 0.7806, 0.223], ["O", 0.167, 0.3658, 0.3059], ["O", 0.8892, 0.1854, 0.8535], ["O", 0.3514, 0.2218, 0.4768], ["O", 0.4971, 0.5286, 0.9784], ["O", 0.2948, 0.9481, 0.435], ["O", 0.4159, 0.7838, 0.6291], ["O", 0.7431, 0.3947, 0.3314], ["O", 0.8975, 0.4197, 0.9716], ["O", 0.4133, 0.3451, 0.8522], ["O", 0.1483, 0.4224, 0.0263], ["O", 0.9311, 0.6704, 0.8452], ["O", 0.6113, 0.1892, 0.7196], ["O", 0.5645, 0.6718, 0.1844], ["O", 0.2128, 0.7084, 0.2201], ["O", 0.9555, 0.3687, 0.4426], ["O", 0.8737, 0.1664, 0.1059], ["Zr", 0.8342, 0.5941, 0.0209], ["Zr", 0.5711, 0.4579, 0.8014], ["O", 0.1621, 0.7463, 0.7236], ["O", 0.1911, 0.4154, 0.7935], ["O", 0.8804, 0.0992, 0.6295], ["O", 0.0189, 0.6502, 0.0702], ["Zr", 0.7533, 0.2951, 0.0353], ["O", 0.6744, 0.2617, 0.5115], ["Zr", 0.3777, 0.5955, 0.5762], ["Zr", 0.0782, 0.7737, 0.9201], ["Zr", 0.8063, 0.9953, 0.0224], ["Ti", 0.7006, 0.2148, 0.3397], ["O", 0.256, 0.4428, 0.5542], ["O", 0.0903, 0.9663, 0.6164], ["O", 0.6327, 0.242, 0.1817], ["O", 0.4838, 0.4088, 0.6208], ["Zr", 0.6995, 0.8066, 0.2426], ["O", 0.754, 0.7772, 0.0188], ["O", 0.9541, 0.9336, 0.8969], ["Zr", 0.3311, 0.7817, 0.7998], ["Zr", 0.0192, 0.06, 0.7732], ["O", 0.1416, 0.2232, 0.642]]}, "run_times": ["r²SCAN and HSE06 on the channel's crystal in our DFT code (4 atoms): 11 s on 16 vCPUs (Intel Xeon).", "melt, quench and vibrations of the glass with PET-MAD, 6 runs (99 atoms): 1,673 to 2,534 s each on 4 vCPUs (AMD EPYC, Intel Xeon).", "r²SCAN relaxation of the glass in our DFT code, 6 runs (99 atoms): 88 to 442 s each on 16 vCPUs (AMD EPYC, Intel Xeon).", "levels of the glass in our DFT code, once with HSE06 and twice with dielectric-dependent PBE0, 6 runs (99 atoms): 208 to 513 s each on 16 vCPUs (AMD EPYC, Intel Xeon).", "melt and quench of the insulator on the channel with PET-MAD, 10 runs (282 atoms): 1,177 to 1,842 s each on 16 vCPUs (AMD EPYC).", "r²SCAN relaxation of the stack in our DFT code, 10 runs (372 atoms): 334 to 825 s each on 16 vCPUs (AMD EPYC, Intel Xeon)."]}